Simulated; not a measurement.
{"formula": "Gd2YMg3AuGa2", "space_group": "Amm2", "property": "orbital make-up of the electronic states", "method": {"name": "r²SCAN, with Löwdin's projections of the states", "program": "our DFT code", "known_error": "In our tests on 61 crystals, our DFT code and VASP agreed within 0.05 eV on a centre and 1 point on a share nine times in ten, but another choice of orbitals often changes a share by 10 to 60% of itself, and typically moves a centre by 0.1 eV, or by 0.3 for an early metal's d and 0.7 for a metal's p."}, "notes": ["Our DFT code projects the states on free atoms' orbitals, made orthogonal by Löwdin's method, and our own script averages over energy, so counts and shares are approximate.", "A shell's centre is the mean energy of the middle 80% of its filled states, over all its element's atoms, and its marks are the means around their 10% and 90% points. Its count includes its share of the bonds, so a formally empty shell has one too.", "r²SCAN puts Gd's filled 4f states about 3 eV too high, and its empty ones too low.", "Energies are from the Fermi level, and states are counted down to −12 eV, or −17 for Gd 5d, Y 4d, Ga 4s and Ga 4p. A shell may have gaps between its marks, so its centre is a mean and needn't be a level. Weight in a distant band can pull a mark far out, and the centre too.", "Densities of states are of both spins, and are converged to about 5%, except beside narrow peaks and in dips. Those at the Fermi level are averaged over about 0.1 eV, so beside a steep edge they take in its tail.", "The rest of the states lies in shells that aren't named, such as most elements' outer s, or in no orbital, as between the atoms. Most metals' empty p shells aren't projected on, so their neighbours' counts and shares take in part of that weight.", "The d shells of Gd and Y are wide enough to take in part of the neighbours' states, so their weight in the filled states and at the Fermi level can be too high.", "These states are calculated without spin–orbit coupling, which would split Au 5d and Gd 4f.", "The remaining notes are on the crystal's structure and ground state.", "r²SCAN can choose the wrong magnetic order in a metal."], "values": {"filled_shells": {"Gd 5d": {"electrons_per_atom": 2.3, "centre_eV": -1.64, "lower_mark_eV": -5.5, "upper_mark_eV": -0.3}, "Gd 4f": {"electrons_per_atom": 7.0, "centre_eV": -5.35, "lower_mark_eV": -5.4, "upper_mark_eV": -5.3}, "Y 4d": {"electrons_per_atom": 2.2, "centre_eV": -1.61, "lower_mark_eV": -5.4, "upper_mark_eV": -0.2}, "Au 5d": {"electrons_per_atom": 9.7, "centre_eV": -5.01, "lower_mark_eV": -5.4, "upper_mark_eV": -4.7}, "Ga 4s": {"electrons_per_atom": 1.3, "centre_eV": -6.06, "lower_mark_eV": -7.1, "upper_mark_eV": -3.5}, "Ga 4p": {"electrons_per_atom": 2.9, "centre_eV": -1.46, "lower_mark_eV": -3.4, "upper_mark_eV": -0.4}}, "states_at_the_fermi_level_per_eV_per_atom": 0.38, "mean_states_per_eV_per_atom_in_ranges_from_the_fermi_level": {"−1.5 to 0 eV": 0.69, "−0.3 to 0 eV": 0.55, "0 to 0.3 eV": 0.41, "0 to 1.5 eV": 0.47}, "shares_at_the_fermi_level_percent": {"Gd 5d": 34, "Ga 4p": 24, "Y 4d": 19, "Gd 4f": 1, "Au 5d": 1, "Ga 4s": 1, "the rest": 21}, "states_at_the_fermi_level_per_eV_per_atom_of_its_element": {"Gd 5d": 0.57, "Gd 4f": 0.024, "Y 4d": 0.65, "Au 5d": 0.027, "Ga 4s": 0.01, "Ga 4p": 0.4}}, "structure": {"cell": {"a": 4.372, "b": 12.725, "c": 7.379}, "sites": [["Gd", "4d", 0, 0.2092, 0], ["Y", "2a", 0, 0, 0.3742], ["Mg", "2b", 0.5, 0, 0.0334], ["Mg", "4e", 0.5, 0.1213, 0.6691], ["Au", "2a", 0, 0, 0.7882], ["Ga", "4e", 0.5, 0.1657, 0.2913]], "relaxed_in": "r²SCAN", "starting_structure": "a calculated one from the Open Quantum Materials Database"}, "ground_state": {"method": "r²SCAN", "program": "our DFT code", "energy_above_hull_meV_per_atom": 0, "magnetic_order": "antiferromagnetic"}, "notes_on_the_results": {"notes": ["Within 1.5 eV of the Fermi level the density of states, per eV and atom and averaged over about 0.1 eV, is highest (1.18) at −0.55 eV. It stays above half of that from −0.88 to −0.18 eV. Within 1.5 eV of the Fermi level it is lowest (0.30) at +0.60 eV."]}, "run_times": {"this_property": ["Our DFT code, r²SCAN single point with density of states (18 atoms, 7×7×7 k-mesh, 12×12×12 k-mesh for the density of states, spin-polarised): 12 min on 16 vCPUs (Intel Xeon)."]}}